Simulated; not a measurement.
{"formula": "Cs3(BF4)F2", "space_group": "Cmc2_1", "property": "relaxed structure and formation energy", "method": {"name": "r²SCAN", "program": "dft", "known_error": "On oxides and halides in our tests, it missed measured formation enthalpies by 0.07 eV per atom and volumes by 1% on average. Its competing phases and elements may have used any of our builds. Put on one zero, their energies agreed within 0.13 meV per atom in nine of ten, but about one magnetic run in fifty ended in another state."}, "notes": ["DFT took every step of the relaxation. No distortion of lower symmetry was looked for, except any that an order of spins or orbitals brings, so the crystal may be unstable against one.", "The hull is built from a list of measured and predicted phases of these elements, in the same method. Most of those were relaxed by a learned potential and then loosely by DFT, which in a few left the potential's cell as it was.", "A label such as Cs1 counts that element's sites, in the structure's order.", "The formation energy is relative to bcc Cs, α-rhombohedral B and F₂ molecules.", "Our list of phases has no other structure of this formula, so none was compared.", "The gap of a halide in r²SCAN is typically 25 to 35% too narrow, by our tests."], "caution": "Some of these results are doubtful; see the notes after them.", "values": {"formation_energy_eV_per_atom": -3.044, "energy_above_hull_meV_per_atom": 55, "cohesive_energy_eV_per_atom": 4.39, "band_gap_eV": 5.62, "gap_is_direct": true, "least_direct_gap_eV": 5.62, "density_g_per_cm3": 3.52, "volume_Å3_per_atom": 24.72, "magnetic_order": "none", "dimensions_of_bonding": 3, "is_polar": true, "nearest_neighbours_Å": {"B–F": 1.4, "Cs–F": 2.72}, "neighbours": {"Cs1": "6 F (2 at 2.84, 2 at 2.85 and 2 at 3.46 Å) [1 more F at 3.92 Å]", "Cs2": "7 F (2 at 2.72 to 2.73 and 5 at 3.16 to 3.48 Å, the nearest two 79° apart)", "B": "4 F (1 at 1.40 and 3 at 1.41 Å)", "F1": "1 B at 1.40 Å and 2 Cs at 3.29 Å", "F2": "1 B at 1.41 Å and 4 Cs (2 at 3.32 and 2 at 3.48 Å)", "F3": "1 B at 1.41 Å and 3 Cs (1 at 3.16, 1 at 3.26 and 1 at 3.46 Å)", "F4": "4 Cs at 2.72 to 2.85 Å"}, "lowest_mixture_of_other_formulas": [{"formula": "CsBF4", "space_group": "Pnma", "share_of_atoms": 0.6, "formation_energy_eV_per_atom": -3.261, "structure_is_from": "the Materials Project"}, {"formula": "CsF", "space_group": "Fm-3m", "share_of_atoms": 0.4, "formation_energy_eV_per_atom": -2.856, "structure_is_from": "the Materials Project"}], "energy_above_that_mixture_meV_per_atom": 55, "lower_form_from_a_second_start": {"space_group": "Cmc2_1", "cell": {"a": 12.344, "b": 9.768, "c": 7.349}, "sites": [["Cs", "4a", 0, 0.0026, 0], ["Cs", "8b", 0.1945, 0.3714, 0.1143], ["B", "4a", 0, 0.3164, 0.7009], ["F", "4a", 0, 0.3275, 0.513], ["F", "4a", 0, 0.4454, 0.783], ["F", "8b", 0.0921, 0.2428, 0.759], ["F", "8b", 0.1751, 0.0913, 0.2651]]}}, "structure": {"cell": {"a": 11.231, "b": 12.819, "c": 6.869}, "sites": [["Cs", "4a", 0, 0.0983, 0], ["Cs", "8b", 0.1963, 0.3892, 0.0434], ["B", "4a", 0, 0.324, 0.5837], ["F", "4a", 0, 0.3263, 0.3801], ["F", "4a", 0, 0.4266, 0.6576], ["F", "8b", 0.1019, 0.2719, 0.652], ["F", "8b", 0.1666, 0.0157, 0.2702]], "relaxed_in": "r²SCAN", "before_relaxation": {"source": "a calculated one from the Alexandria database", "space_group": "Cmc2_1", "cell": {"a": 11.405, "b": 13.047, "c": 7.03}, "sites": [["Cs", "4a", 0, 0.0961, 0], ["Cs", "8b", 0.2047, 0.3866, 0.0085], ["B", "4a", 0, 0.3272, 0.5184], ["F", "4a", 0, 0.3047, 0.3202], ["F", "4a", 0, 0.4352, 0.5452], ["F", "8b", 0.1017, 0.2846, 0.6048], ["F", "8b", 0.1636, 0.0029, 0.2545]]}}, "notes_on_the_results": {"notes": ["The crystal's relaxation moved far from the starting structure.", "Started from a learned potential's guess instead, DFT relaxes the crystal into another form, with space group Cmc2_1 and 22.15 Å³ per atom, which is 18 meV per atom lower, and which the energy above the hull doesn't count.", "Neighbours in that form: Cs1 has 9 F at 2.91 to 3.27 Å. Cs2 has 9 F at 2.90 to 3.87 Å [1 more F at 4.11 Å]. B has 4 F (1 at 1.39, 1 at 1.40 and 2 at 1.41 Å). F1 has 1 B at 1.39 Å and 5 Cs (1 at 3.23, 2 at 3.81 and 2 at 3.87 Å). F2 and F3 have 1 B at 1.40 to 1.41 Å and 4 Cs at 3.05 to 3.49 Å. F4 has 5 Cs at 2.90 to 3.05 Å. The shortest Cs–B distance is 3.45 Å and Cs–Cs 3.68 Å.", "The other values and the later notes are of the crystal, and not of that form.", "No moments survive from a start with parallel spins.", "The band gap is direct, at Γ. The valence bands are as high at the zone-boundary point k = (0, 1, 0), to within 0.01 eV. Here k is in the reciprocal axes of the conventional cell."]}, "run_times": {"relaxation_and_ground_state": ["The learned potential PET-MAD, first guess at the structure, which DFT may not use (20 atoms): 17 s on 4 vCPUs (AMD EPYC).", "r²SCAN single point, 4 runs (20 atoms): from 31 s (16 k-points, spin-polarised) to 53 s (105 k-points) on 4 vCPUs (Intel Xeon), summing to 2.7 min.", "r²SCAN relaxation, 3 runs (20 atoms): from 10 s (24 k-points, 2 steps) to 31 s (24 k-points, 15 steps) on 16 vCPUs (Intel Xeon), summing to 53 s.", "r²SCAN relaxation (20 atoms, 16 k-points, 9 steps): 57 s on 4 vCPUs (Intel Xeon).", "r²SCAN single point with band energies (20 atoms, 24 k-points, bands at 49 k-points): 21 s on 16 vCPUs (Intel Xeon).", "r²SCAN single point with band energies (20 atoms, 24 k-points, bands at 17 k-points): 33 s on 4 vCPUs (Intel Xeon).", "Together these used 38 vCPU-minutes."]}}